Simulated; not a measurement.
{"formula": "BaLa2ZnO5", "space_group": "I4/mcm", "property": "point defect", "of": {"defect": "La on Zn's site"}, "method": {"name": "HSE06 supercell at one k-point, with the atoms held where r²SCAN left them after a search in PBEsol, and corrected for its size", "program": "VASP 6.6.1, with our DFT code for the band gap and the permittivities, and pydefect 0.10.1 for the correction", "known_error": "This sort of defect wasn't checked systematically, but donors' levels deeper than 0.1 eV were 0.3 eV from measured ones on average, and anion vacancies' 0.5 eV."}, "notes": ["Charges from +1 to −1 were calculated, in a supercell of 72 atoms whose images lie 9.8 Å apart. There, at one mean-value k-point, away from Γ, VASP relaxed eleven defect structures with PBEsol, and then, with r²SCAN, the best at each charge that the defect held. A relaxation stops, often at its first step in the second functional, once it is predicted to gain under 4 meV more in the first or 8 meV in the second, and that gain is counted. One that runs out of steps may have up to 50 meV left. The size correction (after Kumagai and Oba) uses a static permittivity of 25 to 34 by axis.", "VASP then ran HSE06 on four of the defect's structures and on the perfect cell, with the atoms held. Those are the states that were stable in r²SCAN or might become so, with any other spin that lay lowest in PBEsol but that neither of the two could hold, and the hybrid hasn't tested any other charge. The valence-band top is the perfect cell's highest level, moved by r²SCAN's step from its k-point to the true top, and the gap of 4.7 eV is HSE06's by our DFT code.", "This La has its usual valence at a charge of +1, so at −1 the last electrons may be trapped on the host's atoms beside it. Only the nearest neighbours are listed, so longer bonds may be left out.", "The remaining notes are on the crystal's structure and ground state.", "The gap in r²SCAN is typically 20 to 30% too narrow, by our tests."], "caution": "Some of these results are doubtful; see the notes after them.", "structure": {"cell": {"a": 6.905, "c": 11.588}, "sites": [["Ba", "4a", 0, 0, 0.25], ["La", "8h", 0.1747, 0.6747, 0], ["Zn", "4b", 0, 0.5, 0.25], ["O", "4c", 0, 0, 0], ["O", "16l", 0.1452, 0.6452, 0.3661]], "relaxed_in": "r²SCAN", "starting_structure": "a measured one from the Crystallography Open Database"}, "values": {"host_band_gap_eV": 4.65, "stable_charges": null, "transition_levels": [{"charges": "+1/-1", "above_valence_band_eV": null, "below_conduction_band_eV": null}]}, "ground_state": {"method": "r²SCAN", "program": "our DFT code", "energy_above_hull_meV_per_atom": 0, "magnetic_order": "none"}, "notes_on_the_results": {"notes": ["The study in r²SCAN has these doubts. At a charge of 0 the electron settles on La, whose empty 4f levels r²SCAN puts too low, so that charge's energy and levels aren't settled. Whether a charge more negative than 0 is stable isn't known, since that turns on an energy that this method can't give. The hybrid ran only on its structures, so a level beside a charge of 0 isn't settled here either.", "As the Fermi level rises through the gap, the defect's charge seems to go from +1 to −1. (+1/−1) isn't settled, and came out 4.56 eV above the valence-band top and 0.10 eV below the conduction-band bottom. It takes more than one electron at once, but there the charge 0 lies 0.00 eV higher, so near that a negative U isn't shown.", "Counting from the valence-band top, the study from r²SCAN's energies, in the same gap, has (+1/0) at 4.35 eV; (0/−1) at 4.55 eV. That study's energy at a charge of 0 isn't plain r²SCAN's, whose self-interaction tends to spread a carrier. The trapped electron's energy is taken from its orbital, as calculated in the same structure without that carrier. Not all of that study's levels are settled.", "At a charge of +1, it has 5 O at 2.19 to 2.66 Å, where Zn had 4 O at 1.95 Å, and lies 0.4 Å off the site. At a charge of −1, it has 4 O at 2.22 to 2.28 Å, where Zn had 4 O at 1.95 Å, and lies 0.4 Å off the site, and one O atom has moved 1.3 Å off its site.", "Where La has a partly filled d or f shell, its levels are less sure, since its structures and spins come from semilocal functionals, and a hybrid too can misplace such a shell. Much of the conduction-band bottom lies on La, whose 4f levels r²SCAN misplaces, so the defect's levels are less sure than usual. At a charge of −1 the extra electrons spread widely from each of the search's usual starting structures that settled in PBEsol, whose conduction band lies too low. So three distorted starting structures were relaxed again at a k-point where that band lies 0.55 eV higher. The lowest structure that kept those electrons localised was relaxed in r²SCAN at the usual k-point, and kept them there too.", "HSE06 often makes so wide a gap too narrow, by a few tenths of an eV or, in the widest, by over 2 eV, so levels may lie further from one edge or both than is given, and one just inside the true gap may be missed."]}, "run_times": {"this_property": ["Our DFT code, r²SCAN single point (18 atoms, 32 k-points): 10 s on 4 vCPUs (AMD EPYC).", "Our DFT code, HSE06 single point with band energies (18 atoms, 16 k-points, bands at 1 k-point): 37 s on 16 vCPUs (AMD EPYC).", "Our DFT code, r²SCAN single point with band energies (18 atoms, 75 k-points, bands at 4 k-points): 11 s on 4 vCPUs (AMD EPYC).", "Our DFT code, r²SCAN DFPT Γ-point phonons, permittivity and Born charges with their ground state (18 atoms, 32 k-points, further k-points of its own for the field's response): 23 s on 16 vCPUs (AMD EPYC).", "pydefect, finite-size charge corrections, 21 runs: 2 to 5 s each on 4 vCPUs, summing to 60 s.", "Its runs, timed or not, include those on the perfect crystal, and the semilocal search for the defect's structures."]}}